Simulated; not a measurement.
{"formula": "Bi5Zr2O12", "space_group": "C2/m", "property": "electric field gradients and quadrupole couplings", "method": {"name": "r²SCAN", "program": "dft", "known_error": "In our tests on 74 crystals, none a known magnet or with a U, 83 quadrupole couplings lay typically 10% from the measured ones, but small ones can be far off, and in four salts with nearly degenerate d orbitals Fe's Mössbauer splittings were mostly 1.6 to 3 times too large."}, "notes": ["The gradients are for atoms at rest. Vzz is the tensor's principal value of largest size. A coupling is the size of eQVzz/h, for the isotope's tabulated quadrupole moment Q (Stone, IAEA, INDC(NDS)-0833, 2021, and for Bi arXiv:2503.19488). A site's number counts its element's sites in the structure's order. The gradients are calculated with harder PAW data than usual, which can change the gradients at elements other than Bi by about a tenth.", "Spin–orbit coupling is left out, which can move the gradients at and beside Bi. In our tests it moved some heavy elements' by next to nothing, and Bi's in Bi₂Se₃ by over half.", "The gradients are those of the magnetic state, whose order, uneven filling of the orbitals or slight distortion can give a site a gradient or an asymmetry that the structure's symmetry forbids. Where it makes a site's atoms differ, the largest is given. An NQR line leaves out the hyperfine field of that order, which would split it.", "The remaining notes are on the crystal's structure and ground state.", "Without a U, r²SCAN can turn an insulating oxide or halide with moments into a metal.", "r²SCAN can give a metal moments that are too large, or that the real one lacks, and can choose the wrong order."], "caution": "Some of these results are doubtful; see the notes after them.", "structure": {"cell": {"a": 13.163, "b": 6.41, "c": 7.316, "beta": 108.74}, "sites": [["Bi", "2a", 0, 0, 0], ["Bi", "4i", 0.2807, 0, 0.1565], ["Bi", "4i", 0.3195, 0, 0.6759], ["Zr", "4h", 0, 0.2456, 0.5], ["O", "4i", 0.0065, 0, 0.6884], ["O", "4i", 0.493, 0, 0.6867], ["O", "8j", 0.1396, 0.222, 0.0993], ["O", "8j", 0.1668, 0.2845, 0.5926]], "relaxed_in": "r²SCAN", "starting_structure": "a calculated one from the Alexandria database"}, "values": {"sites": {"Bi1": {"Vzz_1e21_V_per_m2": -25.3, "asymmetry": 0.82, "Vzz_axis": "at 39° to its shortest bond (to O)", "isotope": "209Bi", "quadrupole_coupling_size_MHz": 258, "highest_NQR_line_MHz": 40.6}, "Bi2": {"Vzz_1e21_V_per_m2": -23.1, "asymmetry": 0.06, "Vzz_axis": "at 51° to its shortest bond (to O)", "isotope": "209Bi", "quadrupole_coupling_size_MHz": 236, "highest_NQR_line_MHz": 39.2}, "Bi3": {"Vzz_1e21_V_per_m2": -11.0, "asymmetry": 0.18, "Vzz_axis": "towards a neighbouring O", "isotope": "209Bi", "quadrupole_coupling_size_MHz": 113, "highest_NQR_line_MHz": 18.7}, "Zr": {"Vzz_1e21_V_per_m2": 6.63, "asymmetry": 0.32, "isotope": "91Zr", "quadrupole_coupling_size_MHz": 28.2, "highest_NQR_line_MHz": 8.3}, "O1": {"Vzz_1e21_V_per_m2": 4.26, "asymmetry": 0.04, "isotope": "17O", "quadrupole_coupling_size_MHz": 2.64, "highest_NQR_line_MHz": 0.791}, "O2": {"Vzz_1e21_V_per_m2": 4.63, "asymmetry": 0.32, "isotope": "17O", "quadrupole_coupling_size_MHz": 2.87, "highest_NQR_line_MHz": 0.843}, "O3": {"Vzz_1e21_V_per_m2": -6.48, "asymmetry": 0.8, "isotope": "17O", "quadrupole_coupling_size_MHz": 4.01, "highest_NQR_line_MHz": 1.1}, "O4": {"Vzz_1e21_V_per_m2": 4.54, "asymmetry": 0.58, "isotope": "17O", "quadrupole_coupling_size_MHz": 2.81, "highest_NQR_line_MHz": 0.797}}}, "ground_state": {"method": "r²SCAN", "program": "dft", "energy_above_hull_meV_per_atom": 95, "magnetic_order": "ferromagnetic", "kind_of_order_is_decided_in_this_method": false}, "notes_on_the_results": {"notes": ["By Löwdin's projections, Bi1's p orbital along the axis of Vzz holds 0.56 electrons, and the two across it 0.52 each on average; Bi2's p orbital along the axis of Vzz holds 0.65 electrons, and the two across it 0.53 each on average; Bi3's p orbital along the axis of Vzz holds 0.54 electrons, and the two across it 0.52 each on average. These counts move charge from anions to cations, so they compare only between sites with like neighbours, and to about 0.03 electron. In our tests an imbalance of under 0.2 electron followed the gradient poorly.", "At Zr, O1, O2, O3 and O4, a coarser mesh of k-points may change the gradient by up to a quarter, or by 0.04 × 10²¹ V/m² where it is small.", "Where the asymmetry is near 1, Vzz's sign and axis say little.", "The remaining notes are on the crystal's structure and ground state.", "The magnetic order is undecided, since the lowest states are too close to rank with confidence."]}, "run_times": {"this_property": ["r²SCAN single point with electric field gradients, 2 runs (19 atoms, spin-polarised, 800 eV cutoff): 97 s (300 k-points) and 3.5 min (675 k-points) on 16 vCPUs (AMD EPYC).", "r²SCAN single point (19 atoms, 300 k-points, spin-polarised): 40 s on 16 vCPUs (AMD EPYC).", "Together these used 93 vCPU-minutes."]}}